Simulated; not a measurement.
{"formula": "AgSbCl6", "space_group": "P4_2/m", "property": "Bader charges", "method": {"name": "r²SCAN+rVV10, with Bader's analysis of the density", "program": "our DFT code", "known_error": "In our tests on over 100 crystals, our DFT code's and VASP's mean charges of an element differed by 0.01 e in the median, and by about 0.3 e at most, in perchlorates, where our DFT code's match a calculation with all the electrons."}, "notes": ["A Bader charge is not an oxidation state: in a salt it's usually smaller, and in an alloy it also counts how the atoms share the space.", "Our own script averages the atoms' charges, and gives any maximum of the density on a bond between two like atoms of a non-metal or metalloid to those atoms.", "The values leave out spin–orbit coupling.", "The remaining notes are on the crystal's structure and ground state.", "r²SCAN+rVV10 puts Cu's and Ag's filled d levels too high, so such a compound's gap is typically 1 to 2 eV too narrow, and can close."], "values": {"mean_charges_e": {"Ag": 0.66, "Sb": 2.34, "Cl": -0.5}, "mean_basin_volumes_Å3": {"Ag": 19.5, "Sb": 12.3, "Cl": 28.3}}, "structure": {"cell": {"a": 6.114, "c": 10.81}, "sites": [["Ag", "2e", 0, 0, 0.25], ["Sb", "2c", 0, 0.5, 0], ["Cl", "4j", 0.2385, 0.1928, 0], ["Cl", "8k", 0.2231, 0.6662, 0.1575]], "relaxed_in": "r²SCAN+rVV10", "starting_structure": "a calculated one, made by putting other elements into a structure from the Materials Project or the Crystallography Open Database and relaxing it with the learned potential PET-OMat"}, "ground_state": {"method": "r²SCAN+rVV10", "program": "our DFT code", "energy_above_hull_meV_per_atom": 0, "magnetic_order": "none"}, "run_times": {"this_property": ["Our DFT code, r²SCAN+rVV10 single point with Bader charges (16 atoms, 100 k-points): 12 s on 16 vCPUs (Intel Xeon)."]}}